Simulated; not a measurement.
{"formula": "Bi4Ti3O12", "space_group": "Aea2", "property": "point defect", "of": {"defect": "Ti vacancy", "site": ["Ti", "4a", 0, 0, 0.4551]}, "method": {"name": "HSE06 supercell at one k-point, with the atoms held where r²SCAN left them after a search in PBEsol, and corrected for its size", "program": "VASP 6.6.1, with our DFT code for the band gap and the permittivities, and pydefect 0.10.1 for the correction"}, "notes": ["Charges from +2 to −4 were calculated, in a supercell of 152 atoms whose images lie 11.0 Å apart. There, at one mean-value k-point, away from Γ, VASP relaxed 46 defect structures with PBEsol, and then, with r²SCAN, the best at each charge that the defect held. A relaxation stops, often at its first step in the second functional, once it is predicted to gain under 4 meV more in the first or 8 meV in the second, and that gain is counted. One that runs out of steps may have up to 50 meV left. The size correction (after Kumagai and Oba) uses a static permittivity taken as 49 to 120 by axis. In our DFT code's perturbation theory with r²SCAN a polar vibration is imaginary, at 54i cm⁻¹, so the crystal has no static permittivity of its own, and that vibration is taken as real and very soft. Of two sites it is on the one that is lowest at a charge of −4, by 0.39 eV in PBEsol. Its other charges were started only there, and on another site its levels may differ.", "At a charge of −2 or above, the vacancy's holes can bond the anions around it in many ways. So further starting structures brought those anions together, or moved one towards the empty site. The most promising new structures, if any, were also relaxed in r²SCAN, and count where it finds them clearly lower. A still lower one isn't ruled out.", "Each charge's spin was chosen at a k-point that splits degenerate levels, and in PBEsol unless another came close there, so a higher one may be the true one. Only the nearest neighbours are listed, so longer bonds may be left out.", "In such a compound of Bi and Ti, HSE06's gap may be too wide as well as too narrow, and the levels' depths err with it.", "The remaining notes are on the crystal's structure and ground state.", "With spin–orbit coupling a gap in r²SCAN is usually too narrow, so it needn't be nearer the real one than the gap without."], "caution": "Some of these results are doubtful; see the notes after them.", "values": {"host_band_gap_eV": 3.88, "stable_charges": null, "transition_levels": [{"charges": "+2/+1", "above_valence_band_eV": null, "below_conduction_band_eV": null}, {"charges": "+1/0", "above_valence_band_eV": null, "below_conduction_band_eV": null}, {"charges": "0/-4", "above_valence_band_eV": null, "below_conduction_band_eV": null}]}, "structure": {"cell": {"a": 5.425, "b": 33.003, "c": 5.478}, "sites": [["Bi", "8b", 0.0006, 0.0662, 0], ["Bi", "8b", 0.023, 0.2114, 0.0219], ["Ti", "4a", 0, 0, 0.4551], ["Ti", "8b", 0.002, 0.3723, 0.9498], ["O", "8b", 0.0578, 0.1801, 0.4408], ["O", "8b", 0.0701, 0.4416, 0.9042], ["O", "8b", 0.2059, 0.3766, 0.6389], ["O", "8b", 0.2272, 0.11, 0.7009], ["O", "8b", 0.2387, 0.2501, 0.7443], ["O", "8b", 0.2454, 0.0092, 0.1687]], "relaxed_in": "r²SCAN", "starting_structure": "a calculated one from the Materials Project"}, "ground_state": {"method": "r²SCAN", "program": "our DFT code", "energy_above_hull_meV_per_atom": 0, "magnetic_order": "none"}, "notes_on_the_results": {"notes": ["By its imaginary polar vibration the perfect crystal would distort at 0 K, and these numbers are for the undistorted form.", "VASP then ran HSE06 on six of the defect's structures and on the perfect cell, with the atoms held. Those are the states that were stable in r²SCAN or might become so, and the hybrid hasn't tested any other charge. The valence-band top is the perfect cell's highest level, moved by r²SCAN's step from its k-point to the true top, and the gap of 3.9 eV is HSE06's by our DFT code. These values leave out spin–orbit coupling, which narrows the ground state's gap by 0.19 eV.", "As the Fermi level rises through the gap, the defect's charge seems to go from +2 to +1, then 0, then −4. (+2/+1) isn't settled, and came out 0.72 eV above the valence-band top and 3.16 eV below the conduction-band bottom. (+1/0) isn't settled, and came out 0.73 eV above the valence-band top and 3.15 eV below the conduction-band bottom. (0/−4) isn't settled: at a charge of −3, the search for a trapped hole found only one that has at most a quarter of its orbital on any one atom, and whose depth this method can't give. Such a carrier can still be a small polaron that one atom shares with its neighbours. By r²SCAN or r²SCAN+rVV10, with the self-interaction taken out, most that we examined had over two thirds of their orbital on seven atoms. Whatever that state's energy, the charges −2 and −4 cross 0.98 eV above the valence-band top and 2.90 eV below the conduction-band bottom. The charge of 0 may not be stable at all, since the state at a charge of −3 may lie lower.", "Counting from the valence-band top, the study from r²SCAN's energies, in the same gap, has (+2/0) at 0.65 eV; (0/−4) unsettled at 1.13 eV. Not all of that study's levels are settled.", "At a charge of −4, its 6 nearest O (at first 1.84 to 2.08 Å away) move about 0.2 Å outwards. At a charge of 0, with two unpaired electrons and 87% of the atoms' spin on two O, its 6 nearest O (at first 1.84 to 2.08 Å away) move by up to 0.3 Å outwards and 0.6 Å inwards, and two O have formed a bond of 1.25 Å. At a charge of +1, with one unpaired electron and 75% of the atoms' spin on two O, one O atom nearby moves 1.4 Å towards the site, and then has 2 O at 1.32 to 1.40 Å. At a charge of +2, one O atom nearby moves 1.3 Å towards the site, and then has 1 O at 1.37 Å, while one other O atom moves 1.2 Å, and 4 atoms have between them formed 2 O–O bonds of 1.38 Å.", "At a charge of 0, HSE06 leaves a force of 2.0 eV/Å, net of any in the perfect cell, on an atom, so that state might gain up to some tenths of an eV by relaxing.", "These further numbers aren't settled. By HSE06's own states, at +2, +1, 0, −1, −2 and −4, (0/−4) lies 1.24 eV above the valence-band top.", "The remaining notes are on the crystal's structure and ground state.", "The ground state's band edges weren't searched for again with spin–orbit coupling, so its gap with that may be too wide.", "Without spin–orbit coupling, a wide gap in r²SCAN of an oxide of Bi is typically within about 10% of the measured edge of absorption."], "on_the_method": {"known_error": "This sort of defect wasn't checked systematically, but donors' levels deeper than 0.1 eV were 0.3 eV from measured ones on average, and anion vacancies' 0.5 eV."}}, "run_times": {"this_property": ["Our DFT code, r²SCAN single point (38 atoms, 36 k-points): 40 s on 4 vCPUs (Intel Xeon).", "Our DFT code, HSE06 single point with band energies (38 atoms, 36 k-points, bands at 3 k-points): 3.5 min on 32 vCPUs (Intel Xeon).", "Our DFT code, r²SCAN single point with band energies (38 atoms, 60 k-points, bands at 4 k-points): 37 s on 16 vCPUs (Intel Xeon).", "Our DFT code, r²SCAN DFPT Γ-point phonons, permittivity and Born charges with their ground state (38 atoms, 30 k-points, further k-points of its own for the field's response): 5.8 min on 16 vCPUs (AMD EPYC).", "pydefect, finite-size charge corrections, 53 runs: 2 to 17 s each on 4 vCPUs, summing to 3.7 min.", "Its runs, timed or not, include those on the perfect crystal, and the semilocal search for the defect's structures."]}}